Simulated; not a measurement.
{"formula": "CsCaAlF6", "space_group": "Imma", "property": "relaxed structure and formation energy", "method": {"name": "r²SCAN", "program": "dft", "known_error": "On oxides and halides in our tests, it missed measured formation enthalpies by 0.07 eV per atom and volumes by 1% on average. Its competing phases and elements may have used any of our builds. Put on one zero, their energies agreed within 0.13 meV per atom in nine of ten, but about one magnetic run in fifty ended in another state."}, "notes": ["A learned potential took the relaxation's first steps, and DFT finished it. No distortion of lower symmetry was looked for, except any that an order of spins or orbitals brings, so the crystal may be unstable against one.", "The hull is built from a list of measured and predicted phases of these elements, in the same method. Most of those were relaxed by a learned potential and then loosely by DFT, which in a few left the potential's cell as it was.", "A label such as F1 counts that element's sites, in the structure's order.", "The formation energy is relative to bcc Cs, fcc Ca, fcc Al and F₂ molecules.", "The gap of a halide in r²SCAN is typically 25 to 35% too narrow, by our tests."], "structure": {"cell": {"a": 7.275, "b": 7.8, "c": 10.24}, "sites": [["Cs", "4e", 0, 0.25, 0.604], ["Ca", "4a", 0, 0, 0], ["Al", "4c", 0.25, 0.25, 0.25], ["F", "4e", 0, 0.25, 0.2588], ["F", "4e", 0, 0.25, 0.8983], ["F", "16j", 0.2405, 0.0875, 0.1258]], "relaxed_in": "r²SCAN", "before_relaxation": {"source": "a calculated one from the Alexandria database", "space_group": "Imma", "cell": {"a": 7.376, "b": 7.886, "c": 10.447}, "sites": [["Cs", "4e", 0, 0.25, 0.6076], ["Ca", "4a", 0, 0, 0], ["Al", "4c", 0.25, 0.25, 0.25], ["F", "4e", 0, 0.25, 0.2628], ["F", "4e", 0, 0.25, 0.8986], ["F", "16j", 0.2373, 0.0873, 0.1269]]}}, "values": {"formation_energy_eV_per_atom": -3.851, "energy_above_hull_meV_per_atom": 0, "cohesive_energy_eV_per_atom": 5.14, "band_gap_eV": 7.83, "gap_is_direct": false, "least_direct_gap_eV": 7.99, "density_g_per_cm3": 3.59, "volume_Å3_per_atom": 16.14, "magnetic_order": "none", "dimensions_of_bonding": 3, "is_polar": false, "nearest_neighbours_Å": {"Al–F": 1.8, "Ca–F": 2.21, "Cs–F": 3.01}, "neighbours": {"Cs": "12 F at 3.01 to 3.64 Å [6 more F at 4.15 to 4.20 Å]", "Ca": "6 F (2 at 2.21 and 4 at 2.28 Å) [CaF₆ octahedron, angles 80 to 100°]", "Al": "6 F (4 at 1.80 and 2 at 1.82 Å) [AlF₆ octahedron]", "F1": "2 Al at 1.82 Å (174° apart)", "F2": "2 Ca at 2.21 Å (124° apart) and 3 Cs (1 at 3.01 and 2 at 3.64 Å)", "F3": "1 Al at 1.80 Å, 1 Ca at 2.28 Å and 2 Cs at 3.25 and 3.27 Å"}, "shortest_distances_of_other_pairs_Å": {"Al–Al": 3.64, "Ca–Al": 3.7, "Ca–Ca": 3.9}, "lowest_mixture_of_other_formulas": [{"formula": "CsAlF4", "space_group": "P-62m", "share_of_atoms": 0.667, "formation_energy_eV_per_atom": -3.653, "structure_is_from": "the Materials Project"}, {"formula": "CaF2", "space_group": "Fm-3m", "share_of_atoms": 0.333, "formation_energy_eV_per_atom": -4.245, "structure_is_from": "the Materials Project"}], "energy_above_that_mixture_meV_per_atom": -1}, "notes_on_the_results": {"notes": ["Through its 6 F, Ca shares corners with 2 Ca (Ca–F–Ca 124°) and 4 Al. Through its 6 F, Al shares corners with 4 Ca and 2 Al (Al–F–Al 174°). That count leaves out Cs.", "Another structure of this formula, one built by analogy with a form of CsZnAlF₆, in space group Pnma, lies 5 meV per atom below the crystal, which counts as a tie, and its volume is about 2% smaller.", "The relaxed crystal is itself among the listed phases, one from Alexandria.", "No moments survive from a start with parallel spins.", "The band gap is indirect, from the zone-boundary point k = (0, 0, 1) to Γ. The least direct gap lies at Γ. Here k is in the reciprocal axes of the conventional cell."]}, "run_times": {"relaxation_and_ground_state": ["The learned potential PET-MAD, first guess at the structure, which DFT may not use (18 atoms): 12 s on 4 vCPUs (Intel Xeon).", "r²SCAN single point, 2 runs (18 atoms): 16 s (45 k-points, spin-polarised) and 17 s (5×5×5 k-mesh) on 4 vCPUs (Intel Xeon 6975P-C).", "r²SCAN relaxation (18 atoms, 45 k-points, 5 steps): 20 s on 4 vCPUs (Intel Xeon Platinum 8488C).", "r²SCAN single point with band energies (18 atoms, 45 k-points, bands at 55 k-points): 25 s on 16 vCPUs (Intel Xeon).", "r²SCAN single point with band energies (18 atoms, 45 k-points, bands at 8 k-points): 10 s on 4 vCPUs (Intel Xeon Platinum 8488C).", "Together these used 12 vCPU-minutes."]}}